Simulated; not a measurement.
{"material": "amorphous LaAlO₃", "defect": "interstitial Cl", "method": "These results are calculated by density functional theory, in the hybrid HSE06 unless a key names another functional. The film is modelled by 6 periodic cells, with no surface, which were chosen from 8 for a low energy and a wide gap. First the learned potential PET-MAD-S 1.6 quenched them from the melt at about 60 K/ps, with springs to keep hot anions from pairing. r²SCAN then aged each by keeping whichever of over 100 local disturbances lowered it, and r²SCAN+rVV10 relaxed it to zero stress. Plain r²SCAN then relaxed its atoms once more. Each site is a random hollow of a cell. The film only relaxes about the defect, and isn't melted or annealed with it, so an impurity that was there during growth may be bonded otherwise. The search can move the defect by a bond or more, and to another place at each charge. Our plane-wave PAW DFT code relaxed each charge at fixed volume and spin, first in r²SCAN (500 eV) from distorted starts and from the neighbouring charges' structures, and then in HSE06 (450 eV) from the best of those, at the k-point (¼, ¼, ¼), with Γ too for the band edges. Spin–orbit coupling and zero-point motion are left out. Charged cells have Kumagai and Oba's correction, and vertical levels that of Gake et al., both in our own code, with the film's dielectric constants from perturbation theory in r²SCAN, at Γ in one to three of its cells.", "known_error": "In our tests, mostly on vacancies, H and main-group guests in oxides and nitrides, a site's thermodynamic level in HSE06 moved by 0.05 eV in VASP at the same structures (root mean square), by 0.2 in a cell four times as large, and by 0.2 with 60% more starts, which moved a mean of six sites by 0.1. Most hardly moved, and a few by 1 eV or more. Those starts moved HSE06's vertical levels by 0.4 eV, and formation energies in both HSE06 and r²SCAN by 0.2, apart from two sites in Si₃N₄. Where we compared them, HSE06's gaps of such cells lay from about 1.5 eV under measured ones (SiO₂ and AlN) to about 1 over (Nb₂O₅), so whether a level near an edge is in a real film's gap isn't settled.", "check_against_measurements": "In HSE06, eleven vertical levels in amorphous oxides were 0.9 eV from measured absorption, photoemission and detrapping energies (root mean square), which misses our bar of 0.6, though an absorption also has the attraction that these leave out. The error in a change was 1.2 eV, against 2.1 for predicting none. HSE06's thermodynamic levels in two silicate glasses failed against redox potentials in melts: under 80% of pairs were in order, and changes were worse than predicting none. A melt compensates each charge and these cells don't, and the errors follow the defect's charge, by about 1 eV for each unit.", "definitions": "A level is the Fermi level at which two relaxed charges are equal in energy, whatever barrier lies between them. A vertical level keeps the atoms of its first charge, and has no attraction between electron and hole. Each method's edges are its own highest filled and lowest empty levels of the same cell with nothing added. They can be tail states, and they and the film's own traps can lie on the miscoordinated atoms that a fast quench leaves. U is the level at which a charge gains an electron less that at which it loses one. It is given only at sites where every carrier is on or beside the defect, so its mean needn't be the difference of the mean levels. A carrier counts as spread if under about half of it lies in a sphere of 15 atoms' volume. So small a cell can't hold a shallow, hydrogen-like state. A state with no unpaired electron is spin-restricted. Each method has its own state of each charge, which is the lowest that it found, except that one with a spread carrier has to be 0.7 eV lower to count, and one with a carrier trapped elsewhere 0.5 eV. Charges that weren't tried can be lower, as the film itself can trap further carriers. A bond is any contact within 0.45 Å of the covalent radii's sum that no third atom bridges at over 80°. Formation energies have the Fermi level at the method's own valence edge, and exchange atoms with Cl₂ molecules. They leave out what the glass itself gained, where undoing the defect shows a gain. An atom's spin or share is that in its Voronoi cell.", "charges_tried": ["+1", "0", "−1"], "site": "1 of 6", "place_angstrom": [7.4, 1.31, 0.36], "the_host_cells_atoms_by_number_of_bonds_in_r2scan": {"Al": {"4": 18, "5": 3}, "La": {"6": 6, "7": 9, "8": 5, "9": 1}, "O": {"3": 19, "4": 42, "5": 2}}, "structure_before_relaxing_made_from_the_r2scan_host": {"lattice_angstrom": [[11.308, -0.097, 0.206], [-0.097, 11.416, 0.007], [0.204, 0.007, 11.607]], "positions_angstrom": {"Al1": [1.47, 2.74, 6.25], "Al2": [2.61, 8.55, 4.9], "Al3": [5.11, 5.37, 9.05], "Al4": [10.72, 0.56, 5.37], "Al5": [3.9, 3.0, 1.41], "Al6": [9.84, 9.94, 7.42], "Al7": [2.59, 4.5, 3.79], "Al8": [10.85, 7.65, 5.43], "Al9": [9.4, 4.23, 0.49], "Al10": [3.88, 0.74, 11.05], "Al11": [4.68, 2.21, 4.29], "Al12": [1.26, 10.45, 0.66], "Al13": [3.54, 9.13, 10.35], "Al14": [1.08, 6.88, 10.67], "Al15": [7.06, 7.38, 7.76], "Al16": [10.46, 9.15, 10.4], "Al17": [0.74, 9.8, 3.15], "Al18": [0.61, 4.41, 1.35], "Al19": [4.67, 7.02, 3.39], "Al20": [3.34, 0.16, 5.91], "Al21": [7.64, 9.97, 2.11], "La22": [6.93, 4.98, 2.39], "La23": [7.05, 3.17, 10.75], "La24": [7.0, 4.27, 6.32], "La25": [4.63, 10.68, 2.52], "La26": [1.61, 1.46, 2.86], "La27": [2.09, 5.69, 7.29], "La28": [3.55, 5.96, 0.56], "La29": [10.14, 7.19, 1.77], "La30": [7.06, 10.79, 10.01], "La31": [7.03, 7.64, 11.42], "La32": [4.37, 8.85, 7.37], "La33": [9.77, 5.81, 8.59], "La34": [1.37, 3.31, 9.9], "La35": [1.24, 11.2, 8.58], "La36": [10.24, 0.76, 11.65], "La37": [6.98, 11.3, 6.13], "La38": [7.73, 7.98, 4.71], "La39": [4.73, 2.14, 8.08], "La40": [10.33, 4.53, 4.85], "La41": [9.42, 1.89, 8.11], "La42": [8.16, 1.67, 3.16], "O43": [8.83, -0.09, 1.9], "O44": [5.46, 1.11, 10.31], "O45": [1.05, 4.07, 3.05], "O46": [3.28, 5.95, 3.18], "O47": [8.37, 1.33, 10.23], "O48": [6.22, 4.05, 8.69], "O49": [2.42, 3.74, 0.78], "O50": [3.03, 7.37, 6.08], "O51": [0.83, 0.72, 0.96], "O52": [9.27, 3.98, 6.99], "O53": [4.03, 8.61, 3.82], "O54": [9.3, 4.18, 10.26], "O55": [8.14, 8.28, 2.21], "O56": [8.94, 9.78, 10.97], "O57": [5.25, 9.03, 9.96], "O58": [11.01, 3.25, 0.4], "O59": [10.76, 9.21, 8.68], "O60": [0.01, 11.2, 3.86], "O61": [0.2, 9.25, 1.59], "O62": [5.29, 3.91, 0.98], "O63": [2.28, 4.11, 5.46], "O64": [8.03, 6.43, 6.65], "O65": [5.95, 1.5, 3.35], "O66": [5.06, 2.96, 5.77], "O67": [0.86, 5.82, 9.3], "O68": [6.89, 10.2, 3.76], "O69": [5.47, 5.98, 10.64], "O70": [3.55, 4.52, 8.88], "O71": [0.3, 2.2, 5.05], "O72": [9.04, 0.99, 5.26], "O73": [10.21, 4.85, 2.09], "O74": [9.87, 6.86, 4.19], "O75": [2.8, 9.53, 8.83], "O76": [7.05, 1.78, 7.45], "O77": [2.47, 1.4, 6.81], "O78": [3.68, 3.2, 3.19], "O79": [5.31, 6.98, 1.72], "O80": [2.21, 10.49, 2.44], "O81": [11.23, 1.38, 9.61], "O82": [0.78, 3.56, 7.61], "O83": [0.45, 10.33, 10.75], "O84": [5.43, 6.63, 7.86], "O85": [3.59, 0.8, 4.32], "O86": [8.13, 3.95, 4.2], "O87": [8.21, 5.77, 0.66], "O88": [6.28, 10.05, 0.96], "O89": [6.06, 6.34, 4.24], "O90": [0.99, 5.96, 0.57], "O91": [4.71, 11.34, 6.86], "O92": [3.79, 1.29, 1.13], "O93": [8.23, 3.04, 1.16], "O94": [2.86, 1.42, 9.79], "O95": [11.26, 6.31, 6.47], "O96": [3.17, 10.48, 11.45], "O97": [10.81, 7.54, 10.97], "O98": [0.94, 8.45, 4.29], "O99": [9.76, 8.92, 5.99], "O100": [7.98, 7.35, 9.24], "O101": [2.65, 7.69, 10.85], "O102": [6.69, 8.86, 6.8], "O103": [10.95, -0.05, 6.99], "O104": [2.56, 10.01, 5.87], "O105": [8.41, 10.8, 7.94], "Cl106": [7.4, 1.31, 0.36]}}, "gap_in_hse06_ev": 5.22, "gap_in_r2scan_ev": 4.06, "levels": [{"charges": "+1/0", "above_valence_edge_in_hse06_ev": 1.49, "below_conduction_edge_in_hse06_ev": 3.73, "above_valence_edge_in_r2scan_ev": 0.58}, {"charges": "0/−1", "above_valence_edge_in_hse06_ev": 0.95, "below_conduction_edge_in_hse06_ev": 4.27, "above_valence_edge_in_r2scan_ev": 0.22}, {"charges": "+1/−1", "above_valence_edge_in_hse06_ev": 1.22, "below_conduction_edge_in_hse06_ev": 4.0, "above_valence_edge_in_r2scan_ev": 0.4}], "vertical_levels": [{"from_charge": "+1", "to_charge": "0", "above_valence_edge_in_hse06_ev": 5.23, "below_conduction_edge_in_hse06_ev": -0.01, "notes_on_hse06": ["Here it lies within the conduction band."]}, {"from_charge": "0", "to_charge": "−1", "above_valence_edge_in_hse06_ev": 2.9, "below_conduction_edge_in_hse06_ev": 2.32}], "u_by_charge_in_hse06_ev": {"0": -0.54}, "states_in_hse06": [{"charge": "+1", "unpaired_electrons": 0, "carriers": "on or beside the defect", "lowest_of_the_charges_tried_at_fermi_levels": "below 1.22 eV", "formation_energy_in_hse06_ev": -0.19, "formation_energy_in_r2scan_ev": 0.36, "correction_included_in_hse06_ev": 0.25, "bonds_of_the_added_Cl": "O at 1.68, La at 2.81 Å", "new_bonds_between_anions": ["O88–Cl106 at 1.68 Å"], "unpaired_electrons_tried_in_either_method": [0, 2], "starts": {"HSE06": 1, "r²SCAN": 24}, "largest_force_ev_per_angstrom": 0.026, "relaxed_positions_of_atoms_that_moved_over_0.15_angstrom": {"Al6": [9.96, 9.92, 7.3], "Al10": [3.76, 0.78, 11.15], "Al12": [1.06, 10.44, 0.53], "Al16": [10.27, 9.13, 10.33], "Al21": [7.82, 9.93, 2.39], "La24": [6.93, 4.44, 6.26], "La25": [4.51, 10.71, 2.94], "La30": [7.05, 10.87, 9.49], "La36": [10.17, 0.92, 11.66], "O44": [5.37, 1.19, 10.43], "O55": [8.27, 8.27, 2.35], "O56": [8.64, 9.62, 10.77], "O65": [5.95, 1.32, 3.69], "O68": [7.04, 10.13, 3.97], "O76": [6.95, 1.47, 7.81], "O80": [2.3, 10.51, 2.75], "O83": [0.16, 10.4, 10.74], "O85": [3.48, 0.94, 4.44], "O88": [6.31, 9.8, 1.36], "O92": [3.64, 1.34, 1.23], "O96": [2.99, 10.51, 11.45], "O102": [6.69, 8.92, 6.96], "O105": [8.55, 10.83, 7.73], "Cl106": [6.04, -0.21, 0.51]}}, {"charge": "0", "unpaired_electrons": 1, "carriers": "on or beside the defect", "formation_energy_in_hse06_ev": 1.29, "formation_energy_in_r2scan_ev": 0.94, "bonds_of_the_added_Cl": "La at 2.87, La at 2.94, La at 3.05, La at 3.13 Å", "atoms_with_most_spin": [{"atom": "O88", "spin": 0.72, "from_the_added_atom_angstrom": 2.4, "bonds": "Al at 1.84, La at 2.51, La at 2.64 Å"}, {"atom": "Cl106", "spin": 0.23}], "other_minima": [{"uncorrected_energy_over_this_in_hse06_ev": -0.14, "unpaired_electrons": 1, "carriers": "some trapped elsewhere in the film"}], "unpaired_electrons_tried_in_either_method": [1], "starts": {"HSE06": 2, "r²SCAN": 20}, "largest_force_ev_per_angstrom": 0.042, "relaxed_positions_of_atoms_that_moved_over_0.15_angstrom": {"Al11": [4.63, 2.25, 4.44], "Al21": [7.76, 9.9, 2.31], "La25": [4.59, 10.72, 2.77], "La30": [7.04, 10.82, 9.8], "O43": [9.0, -0.22, 2.07], "O44": [5.34, 1.07, 10.13], "O55": [8.21, 8.22, 2.35], "O65": [6.02, 1.38, 3.9], "O66": [4.89, 3.13, 5.88], "O88": [6.28, 9.68, 1.23], "Cl106": [6.47, 0.62, 0.94]}}, {"charge": "−1", "unpaired_electrons": 0, "lowest_of_the_charges_tried_at_fermi_levels": "above 1.22 eV", "formation_energy_in_hse06_ev": 2.25, "formation_energy_in_r2scan_ev": 1.16, "correction_included_in_hse06_ev": -0.03, "bonds_of_the_added_Cl": "La at 2.80, La at 2.84, La at 3.02, La at 3.33 Å", "unpaired_electrons_tried_in_either_method": [0], "starts": {"HSE06": 2, "r²SCAN": 15}, "largest_force_ev_per_angstrom": 0.036, "relaxed_positions_of_atoms_that_moved_over_0.15_angstrom": {"Al11": [4.73, 2.44, 4.42], "Al20": [3.54, 0.16, 5.84], "La22": [6.91, 4.84, 2.47], "La24": [7.04, 4.07, 6.16], "La25": [4.61, 10.44, 2.44], "La30": [6.98, 10.79, 10.17], "La40": [10.48, 4.56, 4.9], "O44": [5.34, 1.06, 10.22], "O51": [0.7, 0.68, 1.07], "O55": [8.23, 8.32, 2.39], "O63": [2.1, 4.19, 5.37], "O65": [6.33, 2.71, 3.89], "O66": [4.7, 3.16, 5.99], "O68": [6.77, 10.31, 3.71], "O73": [10.3, 4.94, 1.99], "O76": [7.04, 1.85, 7.18], "O77": [2.49, 1.33, 6.62], "O82": [0.93, 3.5, 7.61], "O85": [4.11, 0.77, 4.3], "O86": [8.47, 4.1, 4.19], "O88": [6.34, 9.71, 0.94], "O92": [3.49, 1.35, 1.06], "O104": [2.77, 10.02, 5.73], "Cl106": [6.26, 1.12, 1.31]}}]}